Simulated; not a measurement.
{"formula": "Ag2CuPuCl8", "space_group": "P-1", "property": "electric field gradients and quadrupole couplings", "method": {"name": "r²SCAN+U+rVV10 (U = 3 eV on Cu)", "program": "dft", "known_error": "In our tests on 74 crystals, none a known magnet or with a U, 83 quadrupole couplings lay typically 10% from the measured ones, but small ones can be far off, and in four salts with nearly degenerate d orbitals Fe's Mössbauer splittings were mostly 1.6 to 3 times too large."}, "notes": ["The gradients are for atoms at rest. Vzz is the tensor's principal value of largest size. A coupling is the size of eQVzz/h, for the isotope's tabulated quadrupole moment Q (Stone, IAEA, INDC(NDS)-0833, 2021). A site's number counts its element's sites in the structure's order.", "Spin–orbit coupling is left out, which can move the gradients at and beside Pu. In our tests it moved some heavy elements' by next to nothing, and Bi's in Bi₂Se₃ by over half.", "The gradients are those of the magnetic state, whose order, uneven filling of the orbitals or slight distortion can give a site a gradient or an asymmetry that the structure's symmetry forbids. Where it makes a site's atoms differ, the largest is given. An NQR line leaves out the hyperfine field of that order, which would split it.", "The remaining notes are on the crystal's structure and ground state.", "A partly filled 5f shell has several states in r²SCAN, and a calculation can end in one that is up to 0.1 eV per atom above the lowest, with another gap and another ranking of the magnetic orders.", "r²SCAN puts the filled 5f levels of plutonium too high and the empty ones too low, so the real gap may be much wider than r²SCAN's, as it was by 1.5 to 2 eV in our tests of three dioxides.", "r²SCAN+U+rVV10 can choose the wrong magnetic order, or give one to a crystal that really has none.", "Where Cu is beyond divalent, the gap and the moments can be false: r²SCAN with a U gave both to LaCuO₃, whose films are paramagnetic metals (Wang et al., arXiv:2504.07369, 2025)."], "caution": "Some of these results are doubtful; see the notes after them.", "values": {"sites": {"Ag": {"Vzz_1e21_V_per_m2": -3.16, "asymmetry": 0.81}, "Cu": {"Vzz_1e21_V_per_m2": -12.4, "asymmetry": 0.33, "Vzz_axis": "at 89° to its shortest bond (to Cl)", "isotope": "63Cu", "quadrupole_coupling_size_MHz": 66.2, "highest_NQR_line_MHz": 33.7}, "Pu": {"Vzz_1e21_V_per_m2": null}, "Cl1": {"Vzz_1e21_V_per_m2": -11.1, "asymmetry": 0.47, "isotope": "35Cl", "quadrupole_coupling_size_MHz": 21.8, "highest_NQR_line_MHz": 11.3}, "Cl2": {"Vzz_1e21_V_per_m2": 7.12, "asymmetry": 0.85, "isotope": "35Cl", "quadrupole_coupling_size_MHz": 14.1, "highest_NQR_line_MHz": 7.83}, "Cl3": {"Vzz_1e21_V_per_m2": 17.2, "asymmetry": 0.55, "isotope": "35Cl", "quadrupole_coupling_size_MHz": 33.9, "highest_NQR_line_MHz": 17.8}, "Cl4": {"Vzz_1e21_V_per_m2": -7.16, "asymmetry": 0.47, "isotope": "35Cl", "quadrupole_coupling_size_MHz": 14.1, "highest_NQR_line_MHz": 7.32}}}, "structure": {"cell": {"a": 6.005, "b": 6.265, "c": 7.662, "alpha": 87.71, "beta": 88.53, "gamma": 86.21}, "sites": [["Ag", "2i", 0.5033, 0.5114, 0.2253], ["Cu", "1a", 0, 0, 0], ["Pu", "1b", 0, 0, 0.5], ["Cl", "2i", 0.2141, 0.1504, 0.7667], ["Cl", "2i", 0.2555, 0.1546, 0.256], ["Cl", "2i", 0.2303, 0.6907, -0.0014], ["Cl", "2i", 0.257, 0.6509, 0.5018]], "relaxed_in": "r²SCAN+U+rVV10 (U = 3 eV on Cu)", "starting_structure": "a calculated one from the Alexandria database"}, "ground_state": {"method": "r²SCAN+U+rVV10", "program": "dft", "energy_above_hull_meV_per_atom": 36, "magnetic_order": "antiferromagnetic"}, "notes_on_the_results": {"notes": ["In 10²¹ V/m², Vzz comes out as −26.4 (asymmetry 0.85) at Pu. That isn't given as a value, since the f shell may be partly filled, and this calculation can't be relied on for which of its orbitals are filled.", "By Löwdin's projections, Cu's d orbitals hold 9.49 electrons, and dxy + dx²−y² − (dxz + dyz)/2 − dz² is −0.45, with z along the axis of Vzz. These counts move charge from anions to cations, so they compare only between sites with like neighbours, and to about 0.03 electron. A positive imbalance makes Vzz more positive, but uneven p orbitals, which aren't counted, often outweigh it.", "Where the asymmetry is near 1, Vzz's sign and axis say little.", "The remaining notes are on the crystal's structure and ground state.", "The crystal's relaxation moved far from the starting structure.", "The ground state's moments on plutonium are the spins alone, without the orbital moments that spin–orbit coupling brings. The real moments on plutonium, and their order, may be quite different, or they may vanish.", "The electrons with a U may settle in several states, and this is the lowest that a search found in this cell."]}, "run_times": {"this_property": ["r²SCAN+U+rVV10 single point with electric field gradients (24 atoms, 72 k-points, spin-polarised): 3.6 min on 16 vCPUs (Intel Xeon).", "r²SCAN+U+rVV10 single point (24 atoms, 72 k-points, spin-polarised): 7.2 min on 16 vCPUs (Intel Xeon).", "Together these used 2.9 vCPU-hours."]}}